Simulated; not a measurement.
{"formula": "C7H11N3O2S", "space_group": "P-1", "property": "effective masses", "method": {"name": "r²SCAN+rVV10 without spin–orbit coupling or phonons, as the bare bands' conductivity masses, averaged over each edge's carriers at 300 K", "program": "The DFT code and BoltzTraP2 26.3.1"}, "notes": ["A carrier's mass is the harmonic mean over directions.", "The distance to the next band is the least at one k-point, among the states within 0.1 eV of the edge.", "A density-of-states mass gives the effective density of states at 300 K, and can lie under the conductivity mass where a band isn't parabolic.", "Values are capped at 50 mₑ. A heavier mass is only rough, and the interpolation's noise can make it far too light.", "Coordinates of k are in the reciprocal axes of the conventional cell.", "The remaining notes are on the crystal's structure and ground state.", "In a crystal of molecules, the gap in r²SCAN+rVV10 was typically 35 to 45% narrower than by G₀W₀ in our tests."], "structure": {"cell": {"a": 6.404, "b": 7.398, "c": 9.786, "alpha": 96.45, "beta": 96.11, "gamma": 102.65}, "sites": [["C", "2i", 0.0539, 0.4879, 0.34], ["C", "2i", 0.1327, 0.2579, 0.7347], ["C", "2i", 0.2088, 0.3095, 0.8906], ["C", "2i", 0.2555, 0.7691, 0.3499], ["C", "2i", 0.2658, 0.4895, 0.3864], ["C", "2i", 0.3251, 0.9734, 0.3499], ["C", "2i", 0.3875, 0.2117, 0.9304], ["H", "2i", 0.0866, 0.9189, 0.0546], ["H", "2i", 0.0821, 0.1064, 0.7088], ["H", "2i", 0.269, 0.4609, 0.9151], ["H", "2i", 0.2685, 0.3066, 0.6788], ["H", "2i", 0.2755, 0.0485, 0.439], ["H", "2i", 0.2568, 1.0198, 0.257], ["H", "2i", 0.3314, 0.3746, 0.4155], ["H", "2i", 0.3335, 0.0603, 0.899], ["H", "2i", 0.4402, 0.2391, 0.042], ["H", "2i", 0.5003, 0.0137, 0.3581], ["H", "2i", 0.5266, 0.262, 0.8777], ["O", "2i", 0.0966, 0.8106, 0.6384], ["O", "2i", 0.3035, 0.6444, 0.7283], ["N", "2i", 0.0491, 0.6679, 0.3159], ["N", "2i", 0.1258, 0.6629, 0.677], ["N", "2i", 0.3887, 0.6636, 0.392], ["S", "2i", 0.0125, 0.7361, 1.005]], "relaxed_in": "r²SCAN+rVV10", "starting_structure": "a measured one from the Crystallography Open Database"}, "values": {"electron_mass_mₑ": 12, "electron_masses_by_direction_mₑ": {"at 3° from a": 4.5, "at 3° from the normal to the ac plane": 36, "at 5° from c": "over 50"}, "electron_density_of_states_mass_mₑ": 10, "effective_density_of_conduction_states_at_300_K_per_cm3": 8.3e+20, "conduction_bottom_at": "zone-boundary point k = (0.5, 0, −0.5)", "distance_to_the_next_conduction_band_eV": 0.11, "hole_mass_mₑ": 3.8, "hole_masses_by_direction_mₑ": {"at 4° from a": 1.9, "at 3° from the normal to the ac plane": 5.3, "at 10° from c": 18}, "hole_density_of_states_mass_mₑ": 4.0, "effective_density_of_valence_states_at_300_K_per_cm3": 2e+20, "valence_top_at": "Γ", "distance_to_the_next_valence_band_eV": 0.01}, "ground_state": {"method": "r²SCAN+rVV10", "program": "dft", "energy_above_hull_meV_per_atom": 323, "magnetic_order": "none"}, "notes_on_the_results": {"notes": ["Electrons, whose edge lies at the zone-boundary point k = (0.5, 0, −0.5): 4.54 mₑ at 3° from a, 35.9 at 3° from the normal to the ac plane and 85 at 5° from c, with a harmonic mean of 11.5. Their density-of-states mass, with all bands and valleys, is 10.3 mₑ. At the edge's own wavevector, the next band lies 0.12 eV higher. Among the states within 0.1 eV of the edge, that vertical distance falls to about 0.11 eV."], "on_the_method": {"known_error": "We have no test on crystals of molecules or on bands as narrow as its electrons' and holes', whose masses depend strongly on the functional, and whose real carriers often hop as small polarons."}}, "run_times": {"this_property": ["r²SCAN+rVV10 single point with band energies, 6 runs (48 atoms, 24 k-points): from 9 s (bands at 1 k-point) to 51 s (bands at 320 k-points) on 16 vCPUs (Intel Xeon), summing to 3.2 min.", "BoltzTraP2, band interpolation and Boltzmann transport (48 atoms, 5 bands, 401 irreducible k-points): 4 s on 4 vCPUs (Intel Xeon).", "Together these used 52 vCPU-minutes."]}}